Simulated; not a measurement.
{"formula": "La2ZrN2Te2", "space_group": "I4/mmm", "property": "effective masses", "method": {"name": "r²SCAN without spin–orbit coupling or phonons, as the bare bands' conductivity masses, averaged over each edge's carriers at 300 K", "program": "The DFT code and BoltzTraP2 26.3.1", "known_error": "In our tests against HSE06 with spin–orbit coupling, r²SCAN's mean masses were 8% off for the electrons of 12 semiconductors and 13% off for the holes of nine, which were mostly too light."}, "notes": ["A carrier's mass is the harmonic mean over directions.", "The distance to the next band is the least at one k-point, among the states within 0.1 eV of the edge.", "Spin–orbit coupling on its heavy atoms can change the masses markedly.", "Spin–orbit coupling splits a degenerate valence top, and can make the holes' density-of-states mass lighter.", "Values are capped at 50 mₑ. A heavier mass is only rough, and the interpolation's noise can make it far too light.", "The remaining notes are on the crystal's structure and ground state.", "With spin–orbit coupling a gap in r²SCAN is usually too narrow, so it needn't be nearer the real one than the gap without."], "caution": "The crystal's structure or ground state is in some doubt; see the notes after the results.", "values": {"electron_mass_mₑ": 0.36, "electron_masses_by_direction_mₑ": {"in the ab plane": 0.24, "along c": "over 50"}, "electron_density_of_states_mass_mₑ": 1.1, "effective_density_of_conduction_states_at_300_K_per_cm3": 2.8e+19, "conduction_bottom_at": "Γ", "distance_to_the_next_conduction_band_eV": 0.35, "hole_mass_mₑ": 0.48, "hole_masses_by_direction_mₑ": {"in the ab plane": 0.47, "along c": 0.52}, "hole_density_of_states_mass_mₑ": 0.85, "effective_density_of_valence_states_at_300_K_per_cm3": 2e+19, "valence_top_at": "Γ", "distance_to_the_next_valence_band_eV": 0.0}, "structure": {"cell": {"a": 4.347, "c": 17.021}, "sites": [["La", "4e", 0, 0, 0.3983], ["Zr", "2a", 0, 0, 0], ["N", "4c", 0, 0.5, 0], ["Te", "4e", 0, 0, 0.1768]], "relaxed_in": "r²SCAN", "starting_structure": "a calculated one from the Alexandria database"}, "ground_state": {"method": "r²SCAN", "program": "dft", "energy_above_hull_meV_per_atom": 75, "magnetic_order": "none"}, "notes_on_the_results": {"notes": ["Electrons, whose edge lies at Γ: 0.24 mₑ in the ab plane and 3100 along c, with a harmonic mean of 0.36. Their density-of-states mass, with all bands and valleys, is 1.07 mₑ. At the edge's own wavevector, the next band lies 0.47 eV higher. Among the states within 0.1 eV of the edge, that vertical distance falls to about 0.35 eV.", "Two bands meet at the valence top, to within 5 meV.", "The remaining notes are on the crystal's structure and ground state.", "Without spin–orbit coupling, a narrow gap in r²SCAN of a compound of Sb, Te, Hg or Tl can be too wide as well as too narrow."]}, "run_times": {"this_property": ["r²SCAN single point with band energies, 3 runs (7 atoms, 147 k-points): from 10 s (bands at 48 k-points) to 13 s (bands at 114 k-points) on 4 vCPUs (AMD EPYC), summing to 36 s.", "r²SCAN single point with band energies, 3 runs (7 atoms, 147 k-points): from 7 s (bands at 244 k-points) to 9 s (bands at 320 k-points) on 16 vCPUs (AMD EPYC), summing to 25 s.", "BoltzTraP2, band interpolation and Boltzmann transport (7 atoms, 6 bands, 463 irreducible k-points): 19 s on 4 vCPUs (Intel Xeon).", "Together these used 10 vCPU-minutes."]}}